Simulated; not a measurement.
{"formula": "CsYHgSe3", "space_group": "Cmcm", "property": "the gap in a hybrid whose exact exchange follows the crystal's screening at every distance", "method": {"name": "a range-separated dielectric-dependent hybrid, starting from the crystal as relaxed in r²SCAN+rVV10", "program": "dft", "run_in": "DD-RSH-CAM with spin–orbit coupling", "in_general": "DD-RSH-CAM (Chen et al., 2018, Phys. Rev. Materials 2, 073803) has full exact exchange at short range, and at long range a share 1/ε∞, by r²SCAN. Elements beyond Ni bring spin–orbit coupling, except beside some lanthanides. Zero-point motion is omitted. On 37 semiconductors without O or Cu, at measured cells, its mean error was 0.16 eV, and plain HSE06's 0.22. Many oxides' gaps are 0.5 to 1 eV too wide. The DFT code gives the permittivity, the screening and the levels. Our own scripts fit the range, and find the band edges, taking levels between the k-mesh's points from a like hybrid of shorter range."}, "values": {"band_gap_by_DD-RSH-CAM_in_eV": 2.85, "excess_of_the_least_direct_gap_over_the_band_gap_by_DD-RSH-CAM_in_eV": 0, "electronic_permittivity_by_r²SCAN": 5.62, "inverse_range_of_the_screening_in_Å⁻¹": 1.2}, "structure": {"cell": {"a": 4.237, "b": 15.836, "c": 11.044}, "sites": [["Cs", "4c", 0, 0.2563, 0.25], ["Y", "4a", 0, 0, 0], ["Hg", "4c", 0, 0.549, 0.25], ["Se", "4c", 0, 0.9401, 0.25], ["Se", "8f", 0, 0.3777, 0.5401]], "relaxed_in": "r²SCAN+rVV10", "starting_structure": "a measured one from the Crystallography Open Database"}, "notes_on_the_results": {"notes": ["The DFT code calculated the crystal as relaxed in r²SCAN+rVV10, with no atom moved, and made its orbitals self-consistent in the dielectric-dependent hybrid DD-RSH-CAM. Here its share of exact exchange falls from 100% at short range to 17.8% at long range, and the rest is PBE's. The share is half way down when two electrons are 0.40 Å apart.", "The share at long range is the inverse of the electronic permittivity, which by perturbation theory in r²SCAN is 5.62, the mean of the principal values 4.41, 6.03 and 6.42.", "The inverse range, μ = 1.20 Å⁻¹, is fitted to the screening, as calculated at 1532 wavevectors in the random-phase approximation on r²SCAN's bands.", "Band gap in DD-RSH-CAM, with spin–orbit coupling: 2.85 eV, direct, at Γ. Without the coupling the band gap is 2.96 eV. The change that the coupling makes was found on a coarser k-mesh."]}, "run_times": {"this_calculation": ["r²SCAN DFPT permittivity and Born charges with their ground state (12 atoms, 40 k-points, further k-points of its own for the field's response): 2.2 min on 16 vCPUs (Intel Xeon).", "RPA@r²SCAN dielectric matrix at one q-point with its ground state (12 atoms, 3 k-points, 1,545 empty bands, 150 eV screening cutoff): 36 s on 16 vCPUs (AMD EPYC).", "DD-RSH-CAM single point, 2 runs (12 atoms): 44 s (12 k-points) and 3.2 min (24 k-points) on 16 vCPUs (Intel Xeon).", "DD-RSH-CAM's screened stand-in single point with band energies, 2 runs (12 atoms, bands at 2 k-points): 2.4 min (12 k-points) and 4.7 min (24 k-points) on 16 vCPUs (Intel Xeon).", "r²SCAN+SOC single point with band energies (12 atoms, 20 k-points, with a search for the band edges over many further k-points): 13 s on 16 vCPUs (AMD EPYC).", "DD-RSH-CAM+SOC single point (12 atoms, 12 k-points): 11 min on 16 vCPUs (Intel Xeon).", "Together these used 6.7 vCPU-hours."]}}